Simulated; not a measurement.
{"material": "amorphous In₆₆Sn₂₀Mg₁₄ oxide", "nominal_atomic_percent": {"In": 26.09, "Mg": 5.53, "O": 60.47, "Sn": 7.91}, "how_its_cells_were_made": "The learned potential PET-MAD-S 1.6 cooled 6 melts of about 100 atoms (starting temperature 3000 to 4100 K) at 66 to 91 K/ps, with its pressure corrected to DFT's, to 45% of their starting temperature, and then to 300 K in a few ps. VASP, in r²SCAN+rVV10 without spin, then relaxed each glass's atoms and volume at 0 K. Springs kept the hot anions from pairing. So fast a quench leaves more disorder than a real glass has, and the composition may really crystallise or unmix.", "cell": "Number 5 of 6. One cell's values scatter about the glass's.", "atoms_in_the_cell": {"In": 26, "Mg": 6, "O": 61, "Sn": 8}, "structure": {"method": "A learned potential's quench, last relaxed in r²SCAN+rVV10 by our DFT code.", "cubic_cell_side_angstrom": 10.897, "positions_angstrom": {"In": [[1.68, 5.4, 4.02], [0.96, 1.66, 3.44], [7.37, 0.88, 9.61], [4.78, 7.91, 6.49], [4.15, 10.79, 8.42], [6.8, 5.17, 3.81], [4.71, 1.74, 3.26], [8.01, 9.87, 1.34], [3.95, 4.28, 1.44], [10.01, 2.33, 6.93], [2.23, 6.96, 1.42], [0.21, 4.42, 0.88], [4.88, 3.25, 9.0], [6.82, 6.54, 0.42], [1.27, 4.5, 8.8], [7.36, 3.0, 1.65], [10.24, 10.08, 5.11], [3.28, 10.21, 4.85], [6.68, 8.43, 4.13], [0.92, 9.55, 2.22], [1.73, 9.19, 9.94], [9.94, 7.16, 10.27], [1.46, 8.0, 7.21], [4.74, 9.64, 1.19], [8.5, 3.88, 9.69], [2.54, 1.33, 0.04]], "Mg": [[4.6, 5.03, 5.99], [6.74, 8.86, 9.47], [9.92, 10.17, 8.61], [1.44, 0.64, 7.76], [10.03, 3.76, 4.1], [6.32, 2.61, 6.46]], "O": [[8.13, 1.56, 6.25], [9.94, 6.14, 1.34], [7.77, 5.83, 9.47], [6.33, 10.34, 10.78], [1.03, 2.84, 10.56], [9.7, 9.1, 2.72], [1.22, 2.7, 7.67], [8.11, 6.91, 3.93], [5.28, 7.67, 10.45], [6.78, 3.63, 8.2], [4.43, 3.18, 6.76], [5.96, 1.02, 7.89], [9.87, 0.88, 3.85], [5.25, 6.21, 7.68], [1.28, 10.44, 4.09], [7.35, 5.18, 1.77], [0.99, 7.27, 3.15], [0.85, 0.73, 1.46], [2.91, 8.81, 1.75], [3.78, 2.25, 1.35], [4.24, 10.66, 3.03], [9.17, 4.51, 7.06], [10.42, 5.09, 9.81], [8.02, 10.02, 5.02], [3.52, 1.74, 9.16], [10.36, 5.62, 4.53], [7.99, 10.11, 8.29], [6.43, 8.63, 2.1], [3.29, 4.65, 8.68], [0.38, 2.77, 5.25], [3.33, 5.72, 2.76], [9.09, 0.01, 10.75], [6.04, 1.39, 4.88], [5.46, 9.63, 5.42], [5.1, 4.93, 10.67], [2.97, 0.75, 6.41], [6.81, 2.65, 10.56], [10.77, 8.41, 8.77], [2.58, 7.39, 9.11], [0.75, 6.01, 7.3], [3.44, 10.34, 10.51], [9.33, 2.05, 9.0], [2.85, 2.26, 4.12], [2.32, 9.79, 8.01], [6.55, 4.51, 5.74], [2.17, 5.26, 0.29], [9.38, 3.03, 0.72], [2.7, 4.77, 5.62], [5.55, 3.62, 2.82], [0.67, 3.81, 2.81], [0.69, 0.25, 9.61], [10.6, 0.18, 6.94], [8.16, 8.16, 10.81], [8.13, 7.1, 6.86], [7.33, 0.87, 2.29], [5.48, 6.76, 4.82], [8.22, 3.27, 3.65], [0.61, 8.27, 0.52], [2.92, 8.28, 5.71], [5.5, 9.23, 7.96], [10.67, 8.14, 5.77]], "Sn": [[7.94, 1.27, 4.18], [9.92, 6.33, 6.39], [2.57, 2.77, 6.07], [10.44, 1.47, 10.76], [9.88, 7.09, 3.07], [7.24, 5.43, 7.45], [6.87, 10.58, 6.65], [4.13, 6.28, 9.48]]}}, "density": {"method": "The volume that VASP's r²SCAN+rVV10 gave after the learned potential's quench.", "known_error": "It was 4% from the measured density (root mean square) in 45 oxide glasses and dense films.", "g_per_cm3": 6.49}, "thermal_conductivity": {"method": "Calculated by the harmonic theory of Allen and Feldman, in r²SCAN+rVV10 without spin, by our plane-wave PAW DFT code. That relaxed the cell's atoms again at its volume, to 0.003 eV/Å, and found its force constants by perturbation theory, at 500 eV and Γ. They were interpolated to 4×4×4 wavevectors, with the long-ranged forces of the Born charges. A mode's diffusivity sums its couplings to the others by the heat flux, and we gave that sum's delta function a Gaussian's standard deviation of 1.1 meV, which is four spacings of the lower half of the modes. The modes have Bose–Einstein statistics, and the structure is frozen at every temperature. Anharmonicity, the long free paths of sound waves, any electrons' heat and a film's interfaces are left out.", "known_error": "It usually reads low, and it failed its check on films. For about 55 bulk oxide glasses at room temperature, it gave a median 0.8 of the measured value, and 0.65 to 1.1 for eight in ten. About a quarter of those were measured as diffusivities, which we multiplied by our own heat capacities. For 19 oxide and nitride films the median was 0.8 too, but that range was 0.5 to 1.6, and it predicted the changes between one laboratory's films no better than assuming none. In–Zn and In–Ga–Zn oxides read 0.45 to 0.75, and no oxide of Hf or Zr could be checked. Other temperatures are nearly unchecked, and the cold values can be much lower still, as Si₃N₄'s was at 100 K.", "at_300_k_w_per_m_k": 0.789, "along_x_y_and_z_at_300_k_w_per_m_k": [0.794, 0.78, 0.793], "by_temperature_w_per_m_k": {"100 K": 0.424, "150 K": 0.568, "200 K": 0.67, "250 K": 0.74, "300 K": 0.789, "400 K": 0.847, "500 K": 0.879, "600 K": 0.897}}, "dielectric_response": {"method": "Perturbation theory in r²SCAN+rVV10 by our DFT code, on a shifted 2×2×2 mesh, with the ions' part from the harmonic modes at Γ. One soft mode can dominate that part in a cell.", "known_error": "These weren't themselves checked against measurements. In 356 oxide cells both constants were a median 2% above those of a method in VASP, whose static constant erred by about 25% against measured oxides. That one was 1.6 to 1.8 times too high for five of nine films with much La or Zr, and only 0.4 to 0.6 of the four highest measured constants, those of Nb₂O₅, SrTa₂O₆, LaLuO₃ and a bismuth borate.", "electronic_dielectric_constant": 4.32, "static_dielectric_constant": 15.6, "mean_born_charges_e": {"In": 3.28, "Mg": 2.08, "O": -2.11, "Sn": 3.91}}, "run_times": ["r²SCAN+rVV10 relaxation, perturbation theory with a field and Allen–Feldman sums in our DFT code (101 atoms): 745 s on 16 vCPUs (AMD EPYC)."]}